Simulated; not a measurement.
{"formula": "NaLiSn2S4", "space_group": "Fmm2", "property": "orbital make-up of the electronic states", "method": {"name": "r²SCAN, with Löwdin's projections of the states", "program": "our DFT code", "known_error": "In our tests on 61 crystals, our DFT code and VASP agreed within 0.05 eV on a centre and 1 point on a share nine times in ten, but another choice of orbitals often changes a share by 10 to 60% of itself, and typically moves a centre by 0.1 eV, or by 0.3 for an early metal's d and 0.7 for a metal's p."}, "notes": ["Our DFT code projects the states on free atoms' orbitals, made orthogonal by Löwdin's method, and our own script averages over energy, so counts and shares are approximate.", "A shell's centre is the mean energy of the middle 80% of its filled states, over all its element's atoms, and its marks are the means around their 10% and 90% points. Its count includes its share of the bonds, so a formally empty shell has one too.", "Energies are from the Fermi level, and states are counted down to −17 eV. A shell may have gaps between its marks, so its centre is a mean and needn't be a level. Weight in a distant band can pull a mark far out, and the centre too.", "Densities of states are of both spins, and are converged to about 5%, except beside narrow peaks and in dips. Those at the Fermi level are averaged over about 0.1 eV, so beside a steep edge they take in its tail.", "The rest of the states lies in shells that aren't named, such as most elements' outer s, or in no orbital, as between the atoms. Most metals' empty p shells aren't projected on, so their neighbours' counts and shares take in part of that weight.", "These states are calculated without spin–orbit coupling, which would split Sn 5p."], "values": {"filled_shells": {"Sn 5s": {"electrons_per_atom": 1.5, "centre_eV": -6.84, "lower_mark_eV": -12.5, "upper_mark_eV": -1.0}, "Sn 5p": {"electrons_per_atom": 1.9, "centre_eV": null, "lower_mark_eV": null, "upper_mark_eV": -1.5}, "S 3p": {"electrons_per_atom": 4.8, "centre_eV": -2.78, "lower_mark_eV": -5.5, "upper_mark_eV": -1.3}}, "states_at_the_fermi_level_per_eV_per_atom": 0.14, "mean_states_per_eV_per_atom_in_ranges_from_the_fermi_level": {"−1.5 to 0 eV": 0.32, "−0.3 to 0 eV": 0.14, "0 to 0.3 eV": 0.14, "0 to 1.5 eV": 0.13}, "shares_at_the_fermi_level_percent": {"S 3p": 45, "Sn 5s": 27, "Sn 5p": 20, "the rest": 8}, "states_at_the_fermi_level_per_eV_per_atom_of_its_element": {"Sn 5s": 0.15, "Sn 5p": 0.11, "S 3p": 0.12}}, "structure": {"cell": {"a": 7.88, "b": 10.04, "c": 9.023}, "sites": [["Na", "4a", 0, 0, 0], ["Li", "4a", 0, 0, 0.454], ["Sn", "8b", 0.25, 0.25, 0.2149], ["S", "8c", 0, 0.2334, 0.5361], ["S", "8d", 0.2401, 0, 0.2841]], "relaxed_in": "r²SCAN", "starting_structure": "a calculated one from the Alexandria database"}, "ground_state": {"method": "r²SCAN", "program": "our DFT code", "energy_above_hull_meV_per_atom": 91, "magnetic_order": "none"}, "notes_on_the_results": {"notes": ["Part of Sn 5p lies far down, among the s bands, which pull its lower mark down to −13.0 eV, and can pull its centre too, which comes out at −5.34 eV, so neither is given as a value.", "Within 1.5 eV of the Fermi level the density of states, per eV and atom and averaged over about 0.1 eV, is highest (0.83) at −1.45 eV. Within 1.5 eV of the Fermi level it is lowest (0.11) at +0.80 eV."]}, "run_times": {"this_property": ["Our DFT code, r²SCAN single point with density of states (8 atoms, 7×7×7 k-mesh, 13×13×13 k-mesh for the density of states): 36 s on 16 vCPUs (Intel Xeon)."]}}